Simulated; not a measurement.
{"formula": "SnVO4", "space_group": "Cmmm", "property": "quasiparticle band gap", "method": {"name": "G₀W₀ from r²SCAN, without phonons or spin–orbit coupling, but for the values that name the coupling", "program": "VASP 6.6.1", "known_error": "In our tests on 16 magnetic insulators of 3d metals, G₀W₀ from r²SCAN missed the measured gap, mostly an optical one, by 0.35 eV on average and by 1.1 at worst, and was usually too narrow."}, "notes": ["The d orbitals of V are filled as in the ground state, but neither r²SCAN nor G₀W₀ has a U.", "The least direct gap is taken within one spin.", "VASP gives the quasiparticle levels, in the ground state's magnetic order, and our own scripts extrapolate them in k-points and basis and interpolate them between k-points.", "Coordinates of k are in the reciprocal axes of the conventional cell.", "The remaining notes are on the crystal's structure and ground state.", "r²SCAN+U can choose the wrong magnetic order, or give one to a crystal that really has none.", "A U can give moments to a compound with one d electron that really has none, as it does the metal SrVO₃, and VO₂, whose ions really pair."], "values": {"band_gap_eV": 1.46, "gap_type": "indirect, but nearly direct", "valence_top_at": "near k = (0, 1, 0.25)", "conduction_bottom_at": "near k = (0.56, 0.03, 0.12)", "least_direct_gap_eV": 1.57, "least_direct_gap_at": "near k = (0.76, 0, 0.21)", "numerical_error_eV": 0.11, "band_gap_with_spin_orbit_eV": 1.43, "band_gap_in_r²SCAN_eV": 0.58, "distance_between_the_two_spins'_valence_tops_eV": 1.58, "distance_between_the_two_spins'_conduction_bottoms_eV": 0.64, "quasiparticle_weight_at_valence_top": 0.68, "quasiparticle_weight_at_conduction_bottom": 0.68}, "structure": {"cell": {"a": 6.476, "b": 6.521, "c": 3.107}, "sites": [["Sn", "2a", 0, 0, 0], ["V", "2c", 0.5, 0, 0.5], ["O", "4h", 0.208, 0, 0.5], ["O", "4i", 0, 0.3138, 0]], "relaxed_in": "r²SCAN+U (U = 1 eV on V)", "starting_structure": "a calculated one from the Materials Project"}, "ground_state": {"method": "r²SCAN+U", "program": "our DFT code", "energy_above_hull_meV_per_atom": 27, "band_gap_eV": 1.16, "band_gap_with_spin_orbit_eV": 1.16, "magnetic_order": "ferromagnetic"}, "notes_on_the_results": {"notes": ["Both edges belong to the majority spin.", "The valence top of the majority spin lies 1.58 eV above the other spin's, and the conduction bottom of the majority spin lies 0.64 eV below the other spin's. The two bottoms lie 0.82 eV apart in r²SCAN+U and 0.81 eV apart in r²SCAN.", "By their charge within the atoms' spheres, at the nearest k-points that were calculated, the states at the top are 69% V d and 17% O p, and those at the bottom 75% V d. Those at the other spin's bottom are 75% V d. In these runs r²SCAN's own gap is 0.58 eV, and these two states lie 0.64 eV apart in it. The electrons' permittivity ε∞, in the RPA on r²SCAN's orbitals, is 6.1 on the finest mesh, and 6.5 on the one before. The quasiparticles' weights Z are 0.68 at the top and 0.68 at the bottom.", "Convergence: meshes of 8, 16 and 45 k-points, with the screening and the empty bands cut off at 100 eV, put the two edge states 1.52 eV apart. Extrapolating the mesh changes that by +0.02 eV, and extrapolating the basis by −0.09 eV. These steps are numerical, and only their sum is G₀W₀'s gap. The basis's effect was found on a coarse mesh, with cutoffs of up to 400 eV, and carried to these states by a fit on their orbitals. The gap's numerical error is about ±0.11 eV, mostly from the basis. The error of the conduction bottoms' distance is about ±0.13 eV.", "With spin–orbit coupling and the spins along c, the gap is 1.43 eV and the two spins' conduction bottoms lie 0.70 eV apart. The shifts are those of like states in self-consistent r²SCAN+U, at the edges' k-points and others near them in energy. That run has a U of 4 eV, starts from the collinear filling of the d orbitals, and tries no other."]}, "run_times": {"this_property": ["Our DFT code, r²SCAN+U single point with band energies (6 atoms, 576 k-points, bands at 14 k-points, spin-polarised): 8 s on 4 vCPUs (AMD EPYC 9R45)."]}}